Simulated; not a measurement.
{"formula": "Zr5CN4", "space_group": "I4/m", "property": "band gap", "method": {"name": "HSE06, without phonons or spin–orbit coupling", "program": "dft", "known_error": "In our tests HSE06 closed several narrow gaps, of up to 0.3 eV, and an optical one of 0.75 eV. A zero can also be false where the real crystal has a lower symmetry."}, "notes": ["The calculation keeps the crystal's symmetry, so it could miss a gap that needs orbitals or charges to order, or atoms to pair."], "structure": {"cell": {"a": 7.294, "c": 4.611}, "sites": [["Zr", "2a", 0, 0, 0], ["Zr", "8h", 0.2025, 0.4022, 0], ["C", "2b", 0, 0, 0.5], ["N", "8h", 0.1008, 0.6997, 0]], "relaxed_in": "r²SCAN", "starting_structure": "a calculated one from the Alexandria database"}, "values": {"band_gap_eV": 0.0}, "ground_state": {"method": "r²SCAN", "program": "dft", "energy_above_hull_meV_per_atom": 3, "band_gap_eV": 0.0, "magnetic_order": "none"}, "run_times": {"this_property": ["HSE06 single point with band energies (10 atoms, 192 k-points, bands at 3 k-points): 98 s on 16 vCPUs (AMD EPYC)."]}}